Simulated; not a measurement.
{"formula": "La2CuSnO6", "space_group": "P2_1/m", "property": "relaxed structure and formation energy", "method": {"name": "r²SCAN+U (U = 3 eV on Cu)", "program": "dft", "known_error": "On oxides, oxysalts and halides of mono- and divalent Cu in our tests, each left out of the fit of its elements' energies, it missed measured formation enthalpies by 0.02 eV per atom on average. Its competing phases and elements may have used one too. Put on one zero, their energies agreed within 0.13 meV per atom in nine of ten, but about one magnetic run in fifty ended in another state."}, "notes": ["A learned potential took the relaxation's first steps, and DFT finished it. No distortion of lower symmetry was looked for, except any that an order of spins or orbitals brings, so the crystal may be unstable against one.", "The values with spin–orbit coupling rest on a further run, with no atom moved and the spins started along c. All the others leave it out.", "The hull is built from a list of measured and predicted phases of these elements, in the same method. Most of those were relaxed by a learned potential and then loosely by DFT, which in a few left the potential's cell as it was.", "The energies of the metals with a U, and of O₂, F₂ and Cl₂, each have a shift that is fitted to measured formation enthalpies.", "A label such as La1 counts that element's sites, in the structure's order.", "Our list of phases has no other structure of this formula, so none was compared.", "In our tests on ten oxides and oxychlorides of divalent Cu, the gap in r²SCAN with a U missed measured ones by 0.4 eV on average, and was from 1.0 too narrow to 0.4 too wide.", "r²SCAN+U can choose the wrong magnetic order, or give one to a crystal that really has none."], "caution": "Some of these results are doubtful; see the notes after them.", "structure": {"cell": {"a": 7.809, "b": 7.81, "c": 8.574, "beta": 91.26}, "sites": [["La", "2e", 0.2112, 0.25, 0.2435], ["La", "2e", 0.2296, 0.25, 0.804], ["La", "2e", 0.7197, 0.25, 0.7883], ["La", "2e", 0.7217, 0.25, 0.2283], ["Cu", "2a", 0, 0, 0], ["Cu", "2b", 0.5, 0, 0], ["Sn", "2c", 0, 0, 0.5], ["Sn", "2d", 0.5, 0, 0.5], ["O", "2e", 0.0742, 0.25, 0.5426], ["O", "2e", 0.4764, 0.25, 0.4172], ["O", "2e", 0.532, 0.25, 0.0111], ["O", "2e", 0.9657, 0.25, 0.9709], ["O", "4f", 0.0502, 0.5525, 0.729], ["O", "4f", 0.2487, 0.5432, 0.4267], ["O", "4f", 0.2505, 0.0348, 0.0384], ["O", "4f", 0.4417, 0.0512, 0.7256]], "relaxed_in": "r²SCAN+U (U = 3 eV on Cu)", "before_relaxation": {"source": "a calculated one from the Materials Project", "space_group": "P2_1/m", "cell": {"a": 7.856, "b": 7.845, "c": 8.716, "beta": 91.91}, "sites": [["La", "2e", 0.203, 0.25, 0.2455], ["La", "2e", 0.2293, 0.25, 0.8062], ["La", "2e", 0.7145, 0.25, 0.7895], ["La", "2e", 0.7153, 0.25, 0.2267], ["Cu", "2a", 0, 0, 0], ["Cu", "2b", 0.5, 0, 0], ["Sn", "2c", 0, 0, 0.5], ["Sn", "2d", 0.5, 0, 0.5], ["O", "2e", 0.0798, 0.25, 0.5455], ["O", "2e", 0.4775, 0.25, 0.4114], ["O", "2e", 0.5303, 0.25, 0.007], ["O", "2e", 0.9645, 0.25, 0.9698], ["O", "4f", 0.0561, 0.5574, 0.7269], ["O", "4f", 0.2477, 0.5416, 0.4182], ["O", "4f", 0.2487, 0.0356, 0.0397], ["O", "4f", 0.4381, 0.0542, 0.7234]]}}, "values": {"formation_energy_eV_per_atom": -2.696, "energy_above_hull_meV_per_atom": 15, "band_gap_eV": 1.76, "gap_is_direct": false, "least_direct_gap_eV": 1.78, "density_g_per_cm3": 7.06, "volume_Å3_per_atom": 13.07, "magnetic_order": "antiferromagnetic", "kind_of_order_is_decided_in_this_method": true, "net_moment_μB_per_formula_unit": 0.0, "formation_energy_with_spin_orbit_eV_per_atom": -2.695, "band_gap_with_spin_orbit_eV": 1.75, "dimensions_of_bonding": 3, "is_polar": false, "nearest_neighbours_Å": {"Cu–O": 1.97, "Sn–O": 2.04, "La–O": 2.35}, "neighbours": {"La1": "9 O at 2.46 to 2.99 Å [1 more O at 3.24 Å]", "La2": "9 O at 2.38 to 2.92 Å", "La3": "8 O at 2.43 to 2.71 Å [3 more O at 3.52 to 3.54 Å]", "La4": "7 O at 2.35 to 2.95 Å [2 more O at 3.20 Å]", "Cu1 and Cu2": "6 O (4 at 1.97 to 2.00 and 2 at 2.40 to 2.42 Å) [CuO₆ octahedron, uneven bonds, angles 84 to 96°]", "Sn1 and Sn2": "6 O at 2.04 to 2.08 Å [SnO₆ octahedron, angles 83 to 97°]", "O1 and O2": "2 Sn at 2.07 to 2.08 Å (139 to 142° apart) and 2 La at 2.52 to 2.80 Å", "O3": "2 Cu at 1.97 Å (165° apart) and 3 La (1 at 2.35, 1 at 2.43 and 1 at 2.92 Å)", "O4": "2 Cu at 1.99 Å (159° apart) and 4 La (2 at 2.45 to 2.53 and 2 at 2.95 to 2.99 Å)", "O5": "1 Sn at 2.04 Å, 3 La (1 at 2.38, 1 at 2.57 and 1 at 2.81 Å) and 1 Cu at 2.40 Å", "O6": "2 Sn at 2.08 Å (140° apart) and 2 La at 2.47 and 2.79 Å", "O7": "2 Cu at 2.00 Å (155° apart) and 3 La (1 at 2.46, 1 at 2.62 and 1 at 2.68 Å)", "O8": "1 Sn at 2.04 Å, 3 La (1 at 2.38 and 2 at 2.71 Å) and 1 Cu at 2.42 Å"}, "shortest_distances_of_other_pairs_Å": {"La–Cu": 3.16, "La–Sn": 3.4, "La–La": 3.77, "Cu–Cu": 3.9, "Sn–Sn": 3.9}, "lowest_mixture_of_other_formulas": [{"formula": "La2Sn2O7", "space_group": "Fd-3m", "share_of_atoms": 0.55, "formation_energy_eV_per_atom": -2.907, "structure_is_from": "the Materials Project"}, {"formula": "La2CuO4", "space_group": "I4/mmm", "share_of_atoms": 0.35, "formation_energy_eV_per_atom": -2.946, "structure_is_from": "the Materials Project"}, {"formula": "CuO", "space_group": "C2/c", "share_of_atoms": 0.1, "formation_energy_eV_per_atom": -0.813, "structure_is_from": "the Materials Project"}], "energy_above_that_mixture_meV_per_atom": 15}, "notes_on_the_results": {"notes": ["The formation energy is relative to double hcp La, Cu's fitted energy, grey Sn and O₂'s fitted energy.", "The relaxed crystal is itself among the listed phases, one from the Materials Project, and the Materials Project or the COD lists a sample in its space group.", "Occupations of the d shells' natural orbitals, out of 1 for each spin, with U = 3 eV on Cu: Cu1, majority 1.00 × 2, 0.99 × 2, 0.98 and minority 1.00 × 2, 0.99 × 2, 0.39; Cu2, majority 1.00 × 2, 0.99 × 2, 0.98 and minority 1.00 × 2, 0.99, 0.98, 0.39.", "The electrons with a U may settle in several states, and this is the lowest that a search found in this cell.", "The band gap is indirect, from Γ to the zone-boundary point k = (0, 0, 0.5). The least direct gap lies at Γ. Here k is in the reciprocal axes of the conventional cell."]}, "run_times": {"relaxation_and_ground_state": ["The learned potential PET-MAD, first guess at the structure, which DFT may not use (40 atoms): 14 s on 4 vCPUs (Intel Xeon).", "r²SCAN+U single point, 37 runs: from 10 s (40 atoms, 54 k-points, light settings) to 1.9 min (40 atoms, 200 k-points, spin-polarised) on 16 vCPUs (AMD EPYC), summing to 35 min.", "r²SCAN+U search for the lowest filling of the orbitals, 2 runs (40 atoms, 6 k-points, spin-polarised, light settings): 46 s to 3.6 min each on 4 vCPUs (AMD EPYC).", "r²SCAN+U relaxation, 2 runs (40 atoms, spin-polarised, 7 steps): 62 s (3×3×3 k-mesh) and 2.1 min (90 k-points) on 16 vCPUs (AMD EPYC).", "r²SCAN+U single point with band energies, 2 runs (40 atoms, 90 k-points, spin-polarised): 72 s (bands at 29 k-points) and 2.1 min (bands at 79 k-points) on 16 vCPUs (AMD EPYC).", "r²SCAN+U+SOC single point with band energies (40 atoms, 16 k-points, bands at 14 k-points): 8.4 min on 16 vCPUs (AMD EPYC).", "Together these used 14 vCPU-hours."]}}